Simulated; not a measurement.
{"formula": "BaAg2SiTe3Se", "space_group": "P1", "property": "refractive index and optical absorption", "method": {"name": "r²SCAN+rVV10 by independent particles, moved to HSE06's gap, without excitons, local fields, phonons or spin–orbit coupling", "program": "dft"}, "notes": ["Coordinates of k are in the reciprocal axes of the conventional cell.", "The remaining notes are on the crystal's structure and ground state.", "The ground state's two gaps alone don't show whether spin–orbit coupling has inverted the bands.", "r²SCAN+rVV10 puts Cu's and Ag's filled d levels too high, so such a compound's gap is typically 0.6 to 1.1 eV too narrow, and can close."], "caution": "Some of these results are doubtful; see the notes after them.", "structure": {"cell": {"a": 6.683, "b": 6.828, "c": 6.852, "alpha": 112.75, "beta": 113.96, "gamma": 100.95}, "sites": [["Ag", "1a", 0, 0, 0], ["Ag", "1a", 0.3298, 0.3334, 0.959], ["Ba", "1a", 0.1504, 0.6768, 0.4561], ["Si", "1a", 0.6837, 0.1622, 0.4627], ["Te", "1a", 0.3242, 0.8071, 0.0724], ["Te", "1a", 0.6249, 0.5151, 0.4632], ["Te", "1a", 0.6971, 0.1958, 0.8477], ["Se", "1a", 0.0277, 0.1531, 0.4764]], "relaxed_in": "r²SCAN+rVV10", "starting_structure": "a calculated one from the Open Quantum Materials Database"}, "values": {"refractive_index_at_589_nm": null, "onset_of_direct_absorption_at_1_per_μm_eV": null}, "ground_state": {"method": "r²SCAN+rVV10", "program": "dft", "energy_above_hull_meV_per_atom": 35, "magnetic_order": "none"}, "notes_on_the_results": {"notes": ["The unshifted direct gap is under 0.15 eV. The dipoles grow as one over that gap, and a shift doesn't shrink them, so the absorption near the edge can be far too high. So none of the figures in these notes is given as a value.", "Optical spectrum by independent particles, in the DFT code with r²SCAN+rVV10, without excitons, local fields, phonons or spin–orbit coupling. Every transition is moved up by 0.38 eV, which makes the least direct gap 0.52 eV, as in HSE06. That is also its band gap.", "The transition across r²SCAN+rVV10's least direct gap, at the zone-boundary point k = (0.5, 0.5, −0.5), is weak: its Kane energy 2|p|²/m is 0.06 eV, as a mean over polarisations. The first one at that point whose mean Kane energy is 1 eV or more lies 1.89 eV higher.", "Averaged over polarisations, absorption reaches 1 per μm (10⁴ cm⁻¹) at 1.86 eV, which is 1.33 eV above the band gap of 0.52 eV, and 10 per μm at 2.61 eV. At 589 nm (2.10 eV) it is 1.8 per μm. Direct absorption that is under 1 per μm, but can still matter in a thick piece, begins at the least direct gap of 0.52 eV.", "Some polarisation reaches 1 per μm at 0.58 eV, but from 0.62 to 1.50 eV none does, and only at 2.04 eV do they all. So no spread is given. The first polarisation lies at 43° from b and the last at 25° from a, 72° apart. In between, the strongest absorption falls back to 0.44 per μm, at 0.90 eV.", "Up to 8 eV, the mean ε₂, smoothed by 0.1 eV, has peaks of 12 at 4.0 eV and 11 at 5.2 eV.", "With the ions held, the mean permittivity is 8.03 in the static limit, for a long-wave index of 2.83 and a birefringence of 0.225. At 589 nm the mean refractive index is 3.19 (2.99 at 44° from a, 3.25 at 45° from b and 3.33 at 52° from c), with a birefringence of 0.333. That photon's energy lies above the direct gap, so the index there is the real part of a complex one, and can change fast with the wavelength. The mean index rises by 0.4712 from 656 to 486 nm, for an Abbe number of 4.7, which doesn't count, since the crystal absorbs at or near those wavelengths.", "Sunlight (AM1.5G) offers 66.0 mA/cm² above the band gap of 0.52 eV, of which a film 500 nm thick on a mirror, with no reflection at its front, absorbs 32.4. With only the radiative loss of a perfect absorber with that gap, the film's efficiency would be 7.3%.", "The shift exceeds the gap that it corrects, so the strength of the absorption near the edge is uncertain. If p, d or f levels of Te form a band edge, spin–orbit coupling mixes them, which can brighten a weak or forbidden transition, though not one that parity forbids, and can shrink the spread between polarisations."], "on_the_method": {"known_error": "Our tests don't cover a spectrum that fails its checks."}}, "run_times": {"this_property": ["HSE06 single point with band energies, 2 runs (8 atoms, 4×4×4 k-mesh): 50 s (bands at 1 k-point) and 53 s (bands at 7 k-points) on 16 vCPUs (AMD EPYC).", "HSE06 single point (8 atoms, 4×4×4 k-mesh): 3.5 min on 16 vCPUs (AMD EPYC).", "r²SCAN+rVV10 single point with independent-particle optics, 2 runs (8 atoms, 150 k-points): 32 s (1 k-point for the optics, 16 empty bands) and 3.8 min (48 empty bands, k·p interpolation between the k-points) on 16 vCPUs (AMD EPYC).", "Together these used 2.5 vCPU-hours."]}}